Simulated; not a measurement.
{"formula": "MnTa2Se2S4", "space_group": "Cc", "property": "relaxed structure and formation energy", "method": {"name": "r²SCAN+rVV10", "program": "dft", "known_error": "On layered crystals in our tests, it missed measured formation enthalpies by 0.08 eV per atom and volumes by 1.9% on average. Its competing phases and elements may have used any of our builds. Put on one zero, their energies agreed within 0.13 meV per atom in nine of ten, but about one magnetic run in fifty ended in another state."}, "notes": ["A learned potential took the relaxation's first steps, and DFT finished it. No distortion of lower symmetry was looked for, except any that an order of spins or orbitals brings, so the crystal may be unstable against one.", "The values with spin–orbit coupling rest on a further run, with no atom moved and the spins started along c. All the others leave it out.", "The hull is built from a list of measured and predicted phases of these elements, in the same method. Most of those were relaxed by a learned potential and then loosely by DFT, which in a few left the potential's cell as it was.", "In our tests the cohesive energies of 22 transition metals missed by 0.4 eV per atom on average, and a compound carries its elements' errors in proportion.", "The states at the Fermi level are averaged over about 0.1 eV.", "A label such as Ta1 counts that element's sites, in the structure's order.", "Our list of phases has no other structure of this formula, so none was compared.", "Without a U, r²SCAN+rVV10 can turn an insulating sulfide or selenide with moments into a metal, as r²SCAN did GaV₄S₈ in our tests, though most such metals had no gap in HSE06 either.", "r²SCAN+rVV10 can give a metal moments that are too large, or that the real one lacks, and can choose the wrong order."], "values": {"formation_energy_eV_per_atom": -0.987, "energy_above_hull_meV_per_atom": 55, "cohesive_energy_eV_per_atom": 5.19, "band_gap_eV": 0.0, "states_at_fermi_level_per_eV_per_atom": 0.52, "unenhanced_sommerfeld_coefficient_mJ_per_K2_per_mol_of_atoms": 1.23, "density_g_per_cm3": 6.52, "volume_Å3_per_atom": 19.9, "magnetic_order": "ferrimagnetic", "kind_of_order_is_decided_in_this_method": false, "net_moment_μB_per_formula_unit": 0.04, "formation_energy_with_spin_orbit_eV_per_atom": -0.985, "band_gap_with_spin_orbit_eV": 0.0, "states_at_fermi_level_with_spin_orbit_per_eV_per_atom": 0.5, "dimensions_of_bonding": 2, "is_polar": true, "nearest_neighbours_Å": {"Mn–Se": 2.44, "Ta–S": 2.47}, "neighbours": {"Mn": "6 Se (2 at 2.44 and 4 at 2.46 Å) [MnSe₆ trigonal prism]", "Ta1 and Ta2": "6 S at 2.47 to 2.48 Å and 6 Ta at 3.34 to 3.35 Å [TaS₆ trigonal prism]", "Se1 and Se2": "3 Mn at 2.44 to 2.46 Å", "S1, S2, S3 and S4": "3 Ta at 2.47 to 2.48 Å"}, "shortest_distances_of_other_pairs_Å": {"Mn–Mn": 3.31}, "lowest_mixture_of_other_formulas": [{"formula": "MnTa4S8", "space_group": "P6_3/mmc", "share_of_atoms": 0.722, "formation_energy_eV_per_atom": -1.285, "structure_is_from": "the Materials Project"}, {"formula": "MnSe2", "space_group": "P-3m1", "share_of_atoms": 0.167, "formation_energy_eV_per_atom": -0.685, "structure_is_by_analogy": true}, {"formula": "Se", "share_of_atoms": 0.111}], "energy_above_that_mixture_meV_per_atom": 55}, "structure": {"cell": {"a": 37.004, "b": 3.34, "c": 5.805, "beta": 93}, "sites": [["Mn", "4a", 0, 0.2386, 0], ["Ta", "4a", 0.1655, 0.25, 0.389], ["Ta", "4a", 0.3324, 0.2499, 0.1116], ["Se", "4a", 0.041, 0.2576, 0.6796], ["Se", "4a", 0.459, 0.2425, 0.1522], ["S", "4a", 0.1236, 0.2497, 0.0419], ["S", "4a", 0.2074, 0.2499, 0.07], ["S", "4a", 0.2905, 0.2501, 0.4307], ["S", "4a", 0.3744, 0.2501, 0.4587]], "relaxed_in": "r²SCAN+rVV10", "before_relaxation": {"source": "a calculated one from the Alexandria database", "space_group": "P3m1", "cell": {"a": 3.324, "c": 20.575}, "sites": [["Mn", "1a", 0, 0, 0], ["Ta", "1a", 0, 0, 0.3473], ["Ta", "1b", "1/3", "2/3", 0.6778], ["Se", "1b", "1/3", "2/3", 0.0728], ["Se", "1b", "1/3", "2/3", 0.9272], ["S", "1a", 0, 0, 0.6018], ["S", "1a", 0, 0, 0.7542], ["S", "1b", "1/3", "2/3", 0.2709], ["S", "1b", "1/3", "2/3", 0.4234]]}}, "notes_on_the_results": {"notes": ["The crystal's relaxation began in space group P3m1 with 9 atoms in the primitive cell, and didn't keep that symmetry.", "Through its 6 Se, Mn shares edges with 6 Mn. Through its 6 S, each Ta shares edges with 6 Ta.", "The strongest bonds, judged by their lengths, form layers, and the shortest contact between those is Se–S at 3.60 Å.", "The formation energy is relative to antiferromagnetic δ-Mn (lower in r²SCAN+rVV10 than its usual form), bcc Ta, trigonal Se and orthorhombic S₈.", "The MnSe₂ in the mixture lies 50 meV per atom below a measured form, which is in space group Pa-3 (COD 1010097).", "The magnetic order is undecided, since the states that were compared may fill their orbitals differently. Its opposed Mn and Ta moments are equal, as in an antiferromagnet, and it counts as ferrimagnetic only because no symmetry relates their sites."]}, "run_times": {"relaxation_and_ground_state": ["The learned potential PET-OMat, first guess at the structure, which DFT may not use (9 atoms): 8 s on 4 vCPUs (Intel Xeon).", "r²SCAN+rVV10 single point, 3 runs (9 atoms, spin-polarised): from 19 s (200 k-points, light settings) to 42 s (98 k-points) on 4 vCPUs (AMD EPYC), summing to 86 s.", "r²SCAN+rVV10 single point, 22 runs (spin-polarised, light settings): from 9 s (9 atoms, 288 k-points) to 6.8 min (36 atoms, 144 k-points) on 16 vCPUs (AMD EPYC), summing to 39 min.", "r²SCAN+rVV10 relaxation, 17 runs (spin-polarised): from 15 s (9 atoms, 242 k-points, 2 steps) to 24 min (36 atoms, 60 k-points, 24 steps) on 16 vCPUs (AMD EPYC), summing to 64 min.", "r²SCAN+rVV10 relaxation, 2 runs (36 atoms, 400 k-points, spin-polarised): 7.6 min (3 steps) and 17 min (8 steps) on 32 vCPUs (AMD EPYC).", "r²SCAN+rVV10 single point with band energies (36 atoms, 400 k-points, bands at 199 k-points, spin-polarised): 15 min on 16 vCPUs (AMD EPYC).", "r²SCAN+rVV10 single point with density of states (36 atoms, 36 k-points, 288-point k-mesh for the density of states, spin-polarised): 5.1 min on 16 vCPUs (AMD EPYC).", "r²SCAN+rVV10+SOC single point with density of states (36 atoms, 36 k-points, 288-point k-mesh for the density of states): 15 min on 16 vCPUs (AMD EPYC).", "Together these used 50 vCPU-hours."]}}